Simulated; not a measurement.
{"series": "The ions of TaCl3X, in the gas", "what_changes": "the ligand X", "about": "These values are gathered from the members' own records, and the series may have further members that aren't given here. A pair of members is compared in the methods that have both. The methods disagree on it if two put it in opposite orders, each by more than any stated margin, and it's otherwise too close to tell if one is within that margin. Signs are counted likewise. A percentage is null where the mean size is within the margin. Agreement between methods doesn't show that they're right.", "quantities": [{"quantity": "the vertical ionisation energy, in eV", "methods_and_checks": ["Single points in PySCF, in a triple-zeta basis with diffuse functions (quadruple zeta for CCSD(T)), on ωB97X-D3(BJ) structures, with a shared spin–orbit shift and, unless the value is vertical, zero-point energy. A member may never have been made. The check that follows covers only the members that are marked as within it. On 24 measured vertical ionisation energies of transition metals' compounds (d⁰ and d¹⁰ halides and oxides, metallocenes and two carbonyls), ωB97M-V is off by a mean of 0.22 eV (2.3%), which passes the limit of 5% that was set beforehand, as do its trends."], "members": [{"member": "TaHCl3 (X = H)", "ωB97M-V": 7.84, "PBE0-D3(BJ)": 7.75, "r²SCAN-D4": 7.64, "B2GP-PLYP-D3(BJ)": 7.62, "CCSD(T)": 7.67}, {"member": "TaMeCl3 (X = Me)", "ωB97M-V": 7.38, "PBE0-D3(BJ)": 7.27, "r²SCAN-D4": 7.15, "B2GP-PLYP-D3(BJ)": 7.16, "CCSD(T)": 7.24}, {"member": "TaEtCl3 (X = Et)", "ωB97M-V": 7.23, "PBE0-D3(BJ)": 7.11, "r²SCAN-D4": 6.98, "B2GP-PLYP-D3(BJ)": 7.0, "CCSD(T)": 7.08}, {"member": "TaFCl3 (X = F)", "ωB97M-V": 8.02, "PBE0-D3(BJ)": 7.91, "r²SCAN-D4": 7.77, "B2GP-PLYP-D3(BJ)": 7.76, "CCSD(T)": 7.83}, {"member": "TaCl4 (X = Cl)", "ωB97M-V": 7.76, "PBE0-D3(BJ)": 7.63, "r²SCAN-D4": 7.49, "B2GP-PLYP-D3(BJ)": 7.47, "CCSD(T)": 7.55}, {"member": "TaCl3Br (X = Br)", "ωB97M-V": 7.65, "PBE0-D3(BJ)": 7.5, "r²SCAN-D4": 7.35, "B2GP-PLYP-D3(BJ)": 7.32, "CCSD(T)": 7.41}, {"member": "TaCl3I (X = I)", "ωB97M-V": 7.48, "PBE0-D3(BJ)": 7.3, "r²SCAN-D4": 7.15, "B2GP-PLYP-D3(BJ)": 7.09, "CCSD(T)": 7.19}, {"member": "TaCl3(NH2) (X = NH2, amido)", "ωB97M-V": 7.23, "PBE0-D3(BJ)": 7.12, "r²SCAN-D4": 6.97, "B2GP-PLYP-D3(BJ)": 6.98, "CCSD(T)": 7.05}, {"member": "TaCl3(NMe2) (X = NMe2, dimethylamido)", "ωB97M-V": 6.97, "PBE0-D3(BJ)": 6.85, "r²SCAN-D4": 6.72, "B2GP-PLYP-D3(BJ)": 6.69, "CCSD(T)": 6.79}, {"member": "TaCl3(NEtMe) (X = NEtMe, ethylmethylamido)", "ωB97M-V": 6.97, "PBE0-D3(BJ)": 6.85, "r²SCAN-D4": 6.73, "B2GP-PLYP-D3(BJ)": 6.69}, {"member": "TaCl3(OH) (X = OH, hydroxo)", "ωB97M-V": 7.58, "PBE0-D3(BJ)": 7.47, "r²SCAN-D4": 7.35, "B2GP-PLYP-D3(BJ)": 7.33, "CCSD(T)": 7.4}, {"member": "TaCl3(OMe) (X = OMe, methoxo)", "ωB97M-V": 7.36, "PBE0-D3(BJ)": 7.24, "r²SCAN-D4": 7.12, "B2GP-PLYP-D3(BJ)": 7.08, "CCSD(T)": 7.16}, {"member": "TaCl3(OEt) (X = OEt, ethoxo)", "ωB97M-V": 7.27, "PBE0-D3(BJ)": 7.14, "r²SCAN-D4": 7.02, "B2GP-PLYP-D3(BJ)": 6.98, "CCSD(T)": 7.06}, {"member": "TaCl3(OiPr) (X = OiPr, isopropoxo)", "ωB97M-V": 7.2, "PBE0-D3(BJ)": 7.07, "r²SCAN-D4": 6.95, "B2GP-PLYP-D3(BJ)": 6.91}, {"member": "TaCl3(OtBu) (X = OtBu, tert-butoxo)", "ωB97M-V": 7.15, "PBE0-D3(BJ)": 7.01, "r²SCAN-D4": 6.9, "B2GP-PLYP-D3(BJ)": 6.85}], "agreement": {"margin": 0.05, "all methods": {"on_each_member's_sign": {"agree": 15, "disagree": 0}, "on_each_pair's_order": {"agree": 94, "disagree": 1, "too_close_to_tell": 10}}, "PBE0-D3(BJ) against ωB97M-V": {"on_each_member's_sign": {"agree": 15, "disagree": 0}, "on_each_pair's_order": {"agree": 95, "disagree": 0, "too_close_to_tell": 10}, "mean_difference": -0.125, "mean_absolute_difference_as_percent_of_the_mean_size": 1.7, "mean_absolute_difference_in_changes_between_members_as_percent_of_their_mean_size": 6.2}, "r²SCAN-D4 against ωB97M-V": {"on_each_member's_sign": {"agree": 15, "disagree": 0}, "on_each_pair's_order": {"agree": 94, "disagree": 0, "too_close_to_tell": 11}, "mean_difference": -0.253, "mean_absolute_difference_as_percent_of_the_mean_size": 3.4, "mean_absolute_difference_in_changes_between_members_as_percent_of_their_mean_size": 8.6}, "B2GP-PLYP-D3(BJ) against ωB97M-V": {"on_each_member's_sign": {"agree": 15, "disagree": 0}, "on_each_pair's_order": {"agree": 94, "disagree": 1, "too_close_to_tell": 10}, "mean_difference": -0.277, "mean_absolute_difference_as_percent_of_the_mean_size": 3.7, "mean_absolute_difference_in_changes_between_members_as_percent_of_their_mean_size": 13.3}, "CCSD(T) against ωB97M-V": {"on_each_member's_sign": {"agree": 12, "disagree": 0}, "on_each_pair's_order": {"agree": 59, "disagree": 0, "too_close_to_tell": 7}, "mean_difference": -0.195, "mean_absolute_difference_as_percent_of_the_mean_size": 2.6, "mean_absolute_difference_in_changes_between_members_as_percent_of_their_mean_size": 12.6}}}, {"quantity": "the adiabatic ionisation energy, in eV", "methods_and_checks": ["Single points in PySCF, in a triple-zeta basis with diffuse functions (quadruple zeta for CCSD(T)), on ωB97X-D3(BJ) structures, with a shared spin–orbit shift and, unless the value is vertical, zero-point energy. A member may never have been made. Each ion has the lowest form that any start reached. Other isomers weren't searched for, and may lie lower. The check that follows covers only the members that are marked as within it. On 23 measured adiabatic ionisation energies of transition metals' compounds (small oxides, carbonyls, Cp compounds and three monofluorides), ωB97M-V is off by a mean of 0.22 eV (2.9%), which passes the limit of 5% that was set beforehand, as do its trends."], "members": [{"member": "TaHCl3 (X = H)", "ωB97M-V": 7.44, "PBE0-D3(BJ)": 7.35, "r²SCAN-D4": 7.27, "B2GP-PLYP-D3(BJ)": 7.26, "CCSD(T)": 7.34}, {"member": "TaMeCl3 (X = Me)", "ωB97M-V": 6.89, "PBE0-D3(BJ)": 6.77, "r²SCAN-D4": 6.67, "B2GP-PLYP-D3(BJ)": 6.71, "CCSD(T)": 6.81}, {"member": "TaEtCl3 (X = Et)", "note": "TaEtCl3⁺ has 1 new Ta–H contact at a bonding distance (2.30 Å). So this value isn't comparable with an intact ion's.", "ωB97M-V": 6.74, "PBE0-D3(BJ)": 6.62, "r²SCAN-D4": 6.54, "B2GP-PLYP-D3(BJ)": 6.57, "CCSD(T)": 6.68}, {"member": "TaFCl3 (X = F)", "ωB97M-V": 7.33, "PBE0-D3(BJ)": 7.22, "r²SCAN-D4": 7.11, "B2GP-PLYP-D3(BJ)": 7.14, "CCSD(T)": 7.22}, {"member": "TaCl4 (X = Cl)", "ωB97M-V": 7.26, "PBE0-D3(BJ)": 7.13, "r²SCAN-D4": 7.02, "B2GP-PLYP-D3(BJ)": 7.02, "CCSD(T)": 7.13}, {"member": "TaCl3Br (X = Br)", "ωB97M-V": 7.2, "PBE0-D3(BJ)": 7.06, "r²SCAN-D4": 6.95, "B2GP-PLYP-D3(BJ)": 6.94, "CCSD(T)": 7.06}, {"member": "TaCl3I (X = I)", "ωB97M-V": 7.15, "PBE0-D3(BJ)": 6.98, "r²SCAN-D4": 6.87, "B2GP-PLYP-D3(BJ)": 6.83, "CCSD(T)": 6.97}, {"member": "TaCl3(NH2) (X = NH2, amido)", "ωB97M-V": 6.8, "PBE0-D3(BJ)": 6.69, "r²SCAN-D4": 6.57, "B2GP-PLYP-D3(BJ)": 6.61, "CCSD(T)": 6.71}, {"member": "TaCl3(NMe2) (X = NMe2, dimethylamido)", "ωB97M-V": 6.5, "PBE0-D3(BJ)": 6.4, "r²SCAN-D4": 6.3, "B2GP-PLYP-D3(BJ)": 6.28, "CCSD(T)": 6.39}, {"member": "TaCl3(NEtMe) (X = NEtMe, ethylmethylamido)", "ωB97M-V": 6.44, "PBE0-D3(BJ)": 6.33, "r²SCAN-D4": 6.24, "B2GP-PLYP-D3(BJ)": 6.21}, {"member": "TaCl3(OH) (X = OH, hydroxo)", "ωB97M-V": 6.79, "PBE0-D3(BJ)": 6.69, "r²SCAN-D4": 6.61, "B2GP-PLYP-D3(BJ)": 6.59, "CCSD(T)": 6.69}, {"member": "TaCl3(OMe) (X = OMe, methoxo)", "ωB97M-V": 6.5, "PBE0-D3(BJ)": 6.4, "r²SCAN-D4": 6.31, "B2GP-PLYP-D3(BJ)": 6.27, "CCSD(T)": 6.38}, {"member": "TaCl3(OEt) (X = OEt, ethoxo)", "ωB97M-V": 6.42, "PBE0-D3(BJ)": 6.31, "r²SCAN-D4": 6.22, "B2GP-PLYP-D3(BJ)": 6.18, "CCSD(T)": 6.29}, {"member": "TaCl3(OiPr) (X = OiPr, isopropoxo)", "ωB97M-V": 6.34, "PBE0-D3(BJ)": 6.22, "r²SCAN-D4": 6.14, "B2GP-PLYP-D3(BJ)": 6.1}, {"member": "TaCl3(OtBu) (X = OtBu, tert-butoxo)", "ωB97M-V": 6.26, "PBE0-D3(BJ)": 6.15, "r²SCAN-D4": 6.06, "B2GP-PLYP-D3(BJ)": 6.02}], "agreement": {"margin": 0.05, "all methods": {"on_each_member's_sign": {"agree": 15, "disagree": 0}, "on_each_pair's_order": {"agree": 99, "disagree": 0, "too_close_to_tell": 6}}, "PBE0-D3(BJ) against ωB97M-V": {"on_each_member's_sign": {"agree": 15, "disagree": 0}, "on_each_pair's_order": {"agree": 100, "disagree": 0, "too_close_to_tell": 5}, "mean_difference": -0.116, "mean_absolute_difference_as_percent_of_the_mean_size": 1.7, "mean_absolute_difference_in_changes_between_members_as_percent_of_their_mean_size": 4.5}, "r²SCAN-D4 against ωB97M-V": {"on_each_member's_sign": {"agree": 15, "disagree": 0}, "on_each_pair's_order": {"agree": 99, "disagree": 0, "too_close_to_tell": 6}, "mean_difference": -0.212, "mean_absolute_difference_as_percent_of_the_mean_size": 3.1, "mean_absolute_difference_in_changes_between_members_as_percent_of_their_mean_size": 6.9}, "B2GP-PLYP-D3(BJ) against ωB97M-V": {"on_each_member's_sign": {"agree": 15, "disagree": 0}, "on_each_pair's_order": {"agree": 99, "disagree": 0, "too_close_to_tell": 6}, "mean_difference": -0.222, "mean_absolute_difference_as_percent_of_the_mean_size": 3.3, "mean_absolute_difference_in_changes_between_members_as_percent_of_their_mean_size": 9.4}, "CCSD(T) against ωB97M-V": {"on_each_member's_sign": {"agree": 12, "disagree": 0}, "on_each_pair's_order": {"agree": 61, "disagree": 0, "too_close_to_tell": 5}, "mean_difference": -0.113, "mean_absolute_difference_as_percent_of_the_mean_size": 1.6, "mean_absolute_difference_in_changes_between_members_as_percent_of_their_mean_size": 8.6}}}, {"quantity": "the adiabatic electron affinity, in eV", "methods_and_checks": ["Single points in PySCF, in a triple-zeta basis with diffuse functions (quadruple zeta for CCSD(T)), on ωB97X-D3(BJ) structures, with a shared spin–orbit shift and, unless the value is vertical, zero-point energy. A member may never have been made. Each ion has the lowest form that any start reached. Other isomers weren't searched for, and may lie lower. The check that follows covers only the members that are marked as within it. On 36 measured adiabatic electron affinities of transition metals' compounds (mostly oxides and carbonyls, with only two halides), ωB97M-V is off by a mean of 0.20 eV (9.8%), which passes the limit of 12% that was set beforehand, as do its trends."], "members": [{"member": "TaHCl3 (X = H)", "ωB97M-V": 1.72, "PBE0-D3(BJ)": 1.63, "r²SCAN-D4": 1.57, "B2GP-PLYP-D3(BJ)": 1.57, "CCSD(T)": 1.65}, {"member": "TaMeCl3 (X = Me)", "note": "The singlet of TaMeCl3⁻ lies too close to its triplet to be sure of its spin.", "ωB97M-V": 1.47, "PBE0-D3(BJ)": 1.36, "r²SCAN-D4": 1.29, "B2GP-PLYP-D3(BJ)": 1.32, "CCSD(T)": 1.4}, {"member": "TaEtCl3 (X = Et)", "note": "The singlet of TaEtCl3⁻ lies too close to its triplet to be sure of its spin.", "ωB97M-V": 1.44, "PBE0-D3(BJ)": 1.34, "r²SCAN-D4": 1.28, "B2GP-PLYP-D3(BJ)": 1.28, "CCSD(T)": 1.37}, {"member": "TaFCl3 (X = F)", "note": "In ωB97M-V, TaFCl3⁻ is a mixture of spins (⟨S²⟩ is 0.18, against 0.00 for a pure singlet), and no energy is corrected for that.", "ωB97M-V": 1.99, "PBE0-D3(BJ)": 1.75, "r²SCAN-D4": 1.76, "B2GP-PLYP-D3(BJ)": 1.85, "CCSD(T)": 2.05}, {"member": "TaCl4 (X = Cl)", "note": "The singlet of TaCl4⁻ lies too close to its triplet to be sure of its spin.", "ωB97M-V": 1.92, "PBE0-D3(BJ)": 1.79, "r²SCAN-D4": 1.7, "B2GP-PLYP-D3(BJ)": 1.74, "CCSD(T)": 1.82}, {"member": "TaCl3Br (X = Br)", "note": "The singlet of TaCl3Br⁻ lies too close to its triplet to be sure of its spin.", "ωB97M-V": 2.01, "PBE0-D3(BJ)": 1.87, "r²SCAN-D4": 1.78, "B2GP-PLYP-D3(BJ)": 1.81, "CCSD(T)": 1.91}, {"member": "TaCl3I (X = I)", "ωB97M-V": 2.14, "PBE0-D3(BJ)": 1.98, "r²SCAN-D4": 1.91, "B2GP-PLYP-D3(BJ)": 1.9, "CCSD(T)": 2.01}, {"member": "TaCl3(NH2) (X = NH2, amido)", "note": "In ωB97M-V, TaCl3(NH2)⁻ is a mixture of spins (⟨S²⟩ is 0.31, against 0.00 for a pure singlet), and no energy is corrected for that.", "ωB97M-V": 1.44, "PBE0-D3(BJ)": 1.21, "r²SCAN-D4": 1.28, "B2GP-PLYP-D3(BJ)": 1.32, "CCSD(T)": 1.49}, {"member": "TaCl3(NMe2) (X = NMe2, dimethylamido)", "note": "The triplet of TaCl3(NMe2)⁻ lies too close to its singlet to be sure of its spin. In ωB97M-V, TaCl3(NMe2)⁻ is a mixture of spins (⟨S²⟩ is 0.30, against 0.00 for a pure singlet), and no energy is corrected for that.", "ωB97M-V": 1.14, "PBE0-D3(BJ)": 0.99, "r²SCAN-D4": 1.0, "B2GP-PLYP-D3(BJ)": 1.0, "CCSD(T)": 1.16}, {"member": "TaCl3(NEtMe) (X = NEtMe, ethylmethylamido)", "note": "The triplet of TaCl3(NEtMe)⁻ lies too close to its singlet to be sure of its spin. In ωB97M-V, TaCl3(NEtMe)⁻ is a mixture of spins (⟨S²⟩ is 0.37, against 0.00 for a pure singlet), and no energy is corrected for that.", "ωB97M-V": 1.13, "PBE0-D3(BJ)": 0.98, "r²SCAN-D4": 0.99, "B2GP-PLYP-D3(BJ)": 0.97}, {"member": "TaCl3(OH) (X = OH, hydroxo)", "note": "In ωB97M-V, TaCl3(OH)⁻ is a mixture of spins (⟨S²⟩ is 0.24, against 0.00 for a pure singlet), and no energy is corrected for that.", "ωB97M-V": 1.66, "PBE0-D3(BJ)": 1.44, "r²SCAN-D4": 1.46, "B2GP-PLYP-D3(BJ)": 1.53, "CCSD(T)": 1.73}, {"member": "TaCl3(OMe) (X = OMe, methoxo)", "note": "In ωB97M-V, TaCl3(OMe)⁻ is a mixture of spins (⟨S²⟩ is 0.17, against 0.00 for a pure singlet), and no energy is corrected for that.", "ωB97M-V": 1.64, "PBE0-D3(BJ)": 1.41, "r²SCAN-D4": 1.43, "B2GP-PLYP-D3(BJ)": 1.49, "CCSD(T)": 1.71}, {"member": "TaCl3(OEt) (X = OEt, ethoxo)", "note": "In ωB97M-V, TaCl3(OEt)⁻ is a mixture of spins (⟨S²⟩ is 0.18, against 0.00 for a pure singlet), and no energy is corrected for that.", "ωB97M-V": 1.62, "PBE0-D3(BJ)": 1.38, "r²SCAN-D4": 1.4, "B2GP-PLYP-D3(BJ)": 1.46, "CCSD(T)": 1.69}, {"member": "TaCl3(OiPr) (X = OiPr, isopropoxo)", "note": "In ωB97M-V, TaCl3(OiPr)⁻ is a mixture of spins (⟨S²⟩ is 0.18, against 0.00 for a pure singlet), and no energy is corrected for that.", "ωB97M-V": 1.58, "PBE0-D3(BJ)": 1.35, "r²SCAN-D4": 1.36, "B2GP-PLYP-D3(BJ)": 1.43}, {"member": "TaCl3(OtBu) (X = OtBu, tert-butoxo)", "note": "In ωB97M-V, TaCl3(OtBu)⁻ is a mixture of spins (⟨S²⟩ is 0.15, against 0.00 for a pure singlet), and no energy is corrected for that.", "ωB97M-V": 1.57, "PBE0-D3(BJ)": 1.34, "r²SCAN-D4": 1.35, "B2GP-PLYP-D3(BJ)": 1.42}], "agreement": {"margin": 0.05, "all methods": {"on_each_member's_sign": {"agree": 15, "disagree": 0}, "on_each_pair's_order": {"agree": 82, "disagree": 5, "too_close_to_tell": 18}}, "PBE0-D3(BJ) against ωB97M-V": {"on_each_member's_sign": {"agree": 15, "disagree": 0}, "on_each_pair's_order": {"agree": 86, "disagree": 0, "too_close_to_tell": 19}, "mean_difference": -0.177, "mean_absolute_difference_as_percent_of_the_mean_size": 10.8, "mean_absolute_difference_in_changes_between_members_as_percent_of_their_mean_size": 18.9}, "r²SCAN-D4 against ωB97M-V": {"on_each_member's_sign": {"agree": 15, "disagree": 0}, "on_each_pair's_order": {"agree": 94, "disagree": 0, "too_close_to_tell": 11}, "mean_difference": -0.194, "mean_absolute_difference_as_percent_of_the_mean_size": 11.9, "mean_absolute_difference_in_changes_between_members_as_percent_of_their_mean_size": 11.6}, "B2GP-PLYP-D3(BJ) against ωB97M-V": {"on_each_member's_sign": {"agree": 15, "disagree": 0}, "on_each_pair's_order": {"agree": 92, "disagree": 0, "too_close_to_tell": 13}, "mean_difference": -0.159, "mean_absolute_difference_as_percent_of_the_mean_size": 9.7, "mean_absolute_difference_in_changes_between_members_as_percent_of_their_mean_size": 8.9}, "CCSD(T) against ωB97M-V": {"on_each_member's_sign": {"agree": 12, "disagree": 0}, "on_each_pair's_order": {"agree": 55, "disagree": 2, "too_close_to_tell": 9}, "mean_difference": -0.0167, "mean_absolute_difference_as_percent_of_the_mean_size": 4.4, "mean_absolute_difference_in_changes_between_members_as_percent_of_their_mean_size": 26.7}}}, {"quantity": "the peak of the total cross section for ionisation by electrons, in Å²", "methods_and_checks": ["The binary-encounter-Bethe (BEB) model, on PySCF's Hartree–Fock orbitals with its threshold moved to DFT's ionisation energy, or on G₀W₀'s levels from ωB97X-D3(BJ). Both have core potentials beyond Ne. On 1 measured peak cross section of a transition metal's compound, BEB on Hartree–Fock's levels is off by 0.30 Å² (2.0%), but that is too few to judge."], "members": [{"member": "TaHCl3 (X = H)", "BEB on Hartree–Fock's levels": 13.5, "BEB on G₀W₀'s levels": 15.4}, {"member": "TaMeCl3 (X = Me)", "BEB on Hartree–Fock's levels": 16.1, "BEB on G₀W₀'s levels": 18.4}, {"member": "TaEtCl3 (X = Et)", "BEB on Hartree–Fock's levels": 18.6, "BEB on G₀W₀'s levels": 21.3}, {"member": "TaFCl3 (X = F)", "BEB on Hartree–Fock's levels": 13.4, "BEB on G₀W₀'s levels": 15.5}, {"member": "TaCl4 (X = Cl)", "BEB on Hartree–Fock's levels": 15.6, "BEB on G₀W₀'s levels": 18.0}, {"member": "TaCl3Br (X = Br)", "BEB on Hartree–Fock's levels": 16.5, "BEB on G₀W₀'s levels": 19.0}, {"member": "TaCl3I (X = I)", "BEB on Hartree–Fock's levels": 17.7, "BEB on G₀W₀'s levels": 20.3}, {"member": "TaCl3(NH2) (X = NH2, amido)", "BEB on Hartree–Fock's levels": 15.7, "BEB on G₀W₀'s levels": 18.1}, {"member": "TaCl3(NMe2) (X = NMe2, dimethylamido)", "BEB on Hartree–Fock's levels": 20.5, "BEB on G₀W₀'s levels": 23.7}, {"member": "TaCl3(NEtMe) (X = NEtMe, ethylmethylamido)", "BEB on Hartree–Fock's levels": 22.9, "BEB on G₀W₀'s levels": 26.5}, {"member": "TaCl3(OH) (X = OH, hydroxo)", "BEB on Hartree–Fock's levels": 14.7, "BEB on G₀W₀'s levels": 17.0}, {"member": "TaCl3(OMe) (X = OMe, methoxo)", "BEB on Hartree–Fock's levels": 17.0, "BEB on G₀W₀'s levels": 19.7}, {"member": "TaCl3(OEt) (X = OEt, ethoxo)", "BEB on Hartree–Fock's levels": 19.3, "BEB on G₀W₀'s levels": 22.4}, {"member": "TaCl3(OiPr) (X = OiPr, isopropoxo)", "BEB on Hartree–Fock's levels": 21.7, "BEB on G₀W₀'s levels": 25.1}, {"member": "TaCl3(OtBu) (X = OtBu, tert-butoxo)", "BEB on Hartree–Fock's levels": 24.1, "BEB on G₀W₀'s levels": 27.9}], "agreement": {"BEB on G₀W₀'s levels against BEB on Hartree–Fock's levels": {"on_each_member's_sign": {"agree": 15, "disagree": 0}, "on_each_pair's_order": {"agree": 104, "disagree": 1}, "mean_difference": 2.73, "mean_absolute_difference_as_percent_of_the_mean_size": 15.3, "mean_absolute_difference_in_changes_between_members_as_percent_of_their_mean_size": 16.9}}}, {"quantity": "the mean static electronic polarisability, in Å³", "methods_and_checks": ["ωB97M-V without its VV10 term, in PySCF, with all electrons in x2c-TZVPPall and diffuse functions. The polarisability is the electronic part alone, from the dipole in small static fields. The check that follows covers only the members that are marked as within it. On 16 measured polarisabilities (of hydrides, halides, three metallocenes and OsO4), ωB97M-V is off by a mean of 0.31 Å³ (3.6%), which passes the limit of 6% that was set beforehand, as do its trends."], "members": [{"member": "TaHCl3 (X = H)", "ωB97M-V": 13.0}, {"member": "TaMeCl3 (X = Me)", "ωB97M-V": 14.7}, {"member": "TaEtCl3 (X = Et)", "ωB97M-V": 16.5}, {"member": "TaFCl3 (X = F)", "ωB97M-V": 12.4}, {"member": "TaCl4 (X = Cl)", "ωB97M-V": 14.7}, {"member": "TaCl3Br (X = Br)", "ωB97M-V": 15.9}, {"member": "TaCl3I (X = I)", "ωB97M-V": 18.1}, {"member": "TaCl3(NH2) (X = NH2, amido)", "ωB97M-V": 14.1}, {"member": "TaCl3(NMe2) (X = NMe2, dimethylamido)", "ωB97M-V": 18.0}, {"member": "TaCl3(NEtMe) (X = NEtMe, ethylmethylamido)", "ωB97M-V": 19.7}, {"member": "TaCl3(OH) (X = OH, hydroxo)", "ωB97M-V": 13.3}, {"member": "TaCl3(OMe) (X = OMe, methoxo)", "ωB97M-V": 15.5}, {"member": "TaCl3(OEt) (X = OEt, ethoxo)", "ωB97M-V": 17.2}, {"member": "TaCl3(OiPr) (X = OiPr, isopropoxo)", "ωB97M-V": 19.1}, {"member": "TaCl3(OtBu) (X = OtBu, tert-butoxo)", "ωB97M-V": 20.9}]}]}